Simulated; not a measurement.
{"formula": "Ta5CrRu4", "space_group": "P4/mmm", "property": "a calculation that gave no result", "of": {"calculation": "magnetocrystalline anisotropy", "settings": {"functional": "r2SCAN", "self-consistent": false}}, "method": {"name": "magnetocrystalline anisotropy, for the crystal as relaxed in r²SCAN", "program": "dft"}, "notes": ["The remaining notes are on the crystal's structure and ground state.", "r²SCAN puts the magnetic metals Cr, Fe and Co too low in energy beside many of their compounds, so one that has been made can seem unstable, most of all where that element is among its competing phases."], "caution": "The crystal's structure or ground state is in some doubt; see the notes after the results.", "structure": {"cell": {"a": 3.087, "c": 16.303}, "sites": [["Ta", "1a", 0, 0, 0], ["Ta", "2g", 0, 0, 0.206], ["Ta", "2g", 0, 0, 0.4086], ["Cr", "1d", 0.5, 0.5, 0.5], ["Ru", "2h", 0.5, 0.5, 0.1134], ["Ru", "2h", 0.5, 0.5, 0.3056]], "relaxed_in": "r²SCAN", "starting_structure": "a calculated one from the Alexandria database"}, "ground_state": {"method": "r²SCAN", "program": "dft", "energy_above_hull_meV_per_atom": 44, "magnetic_order": "ferromagnetic", "kind_of_order_is_decided_in_this_method": false}, "notes_on_the_results": {"notes": ["The anisotropy is not settled, since the spins' response to spin–orbit coupling could not be solved.", "The remaining notes are on the crystal's structure and ground state.", "The magnetic order is undecided, since the lowest states are too close to rank with confidence. DFT often gives a metal weak moments that the real one lacks, so this one's may not be real."]}, "run_times": {"this_calculation": ["r²SCAN single point with force-theorem magnetic anisotropy, stopped by an error (10 atoms, 288 k-points, spin-polarised): 53 s on 16 vCPUs (Intel Xeon)."]}}